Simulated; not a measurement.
{"formula": "Tl4O3", "space_group": "P2_1/m", "property": "electric field gradients and quadrupole couplings", "method": {"name": "r²SCAN+rVV10", "program": "dft", "known_error": "In our tests on 74 crystals, 83 quadrupole couplings of various elements lay typically 10% from the measured ones, and within 25% four times in five, though small ones can be far off."}, "notes": ["The gradients are for atoms at rest. Vzz is the tensor's principal value of largest size. A coupling is the size of eQVzz/h, for the isotope's tabulated quadrupole moment Q (Stone, IAEA, INDC(NDS)-0833, 2021). A site's number counts its element's sites in the structure's order.", "Spin–orbit coupling is left out, which can move the gradients at and beside Tl. In our tests it moved some heavy elements' by next to nothing, and Bi's in Bi₂Se₃ by over half.", "We haven't compared a gradient at Tl1, Tl2, Tl3 and Tl4 with measurement, so the known error doesn't cover it."], "caution": "Some of these results are doubtful; see the notes after them.", "structure": {"cell": {"a": 7.572, "b": 3.473, "c": 10.874, "beta": 109.25}, "sites": [["Tl", "2e", 0.075, 0.25, 0.3912], ["Tl", "2e", 0.2763, 0.25, 0.8671], ["Tl", "2e", 0.5663, 0.25, 0.3668], ["Tl", "2e", 0.8044, 0.25, 0.8552], ["O", "2e", 0.1354, 0.25, 0.6111], ["O", "2e", 0.7213, 0.25, 0.5984], ["O", "2e", 0.9767, 0.25, 0.174]], "relaxed_in": "r²SCAN+rVV10", "starting_structure": "a calculated one from the Materials Project"}, "values": {"sites": {"Tl1": {"Vzz_1e21_V_per_m2": 10.6, "asymmetry": 0.61}, "Tl2": {"Vzz_1e21_V_per_m2": -18.1, "asymmetry": 0.75}, "Tl3": {"Vzz_1e21_V_per_m2": -28.0, "asymmetry": 0.31}, "Tl4": {"Vzz_1e21_V_per_m2": -18.6, "asymmetry": 0.83}, "O1": {"Vzz_1e21_V_per_m2": 1.94, "asymmetry": 0.61, "Vzz_axis": "towards a neighbouring Tl", "isotope": "17O", "quadrupole_coupling_size_MHz": 1.2, "highest_NQR_line_MHz": 0.338}, "O2": {"Vzz_1e21_V_per_m2": 2.36, "asymmetry": 0.93, "Vzz_axis": "along b", "isotope": "17O", "quadrupole_coupling_size_MHz": 1.46, "highest_NQR_line_MHz": 0.391}, "O3": {"Vzz_1e21_V_per_m2": 2.77, "asymmetry": 0.23, "Vzz_axis": "towards a neighbouring Tl", "isotope": "17O", "quadrupole_coupling_size_MHz": 1.71, "highest_NQR_line_MHz": 0.509}}}, "ground_state": {"method": "r²SCAN+rVV10", "program": "dft", "energy_above_hull_meV_per_atom": 0, "magnetic_order": "none"}, "notes_on_the_results": {"notes": ["By Löwdin's projections, O1's p orbital along the axis of Vzz holds 1.60 electrons, and the two across it 1.65 each on average; O2's p orbital along the axis of Vzz holds 1.60 electrons, and the two across it 1.65 each on average; O3's p orbital along the axis of Vzz holds 1.59 electrons, and the two across it 1.65 each on average. These counts move charge from anions to cations, so they compare only between sites with like neighbours, and to about 0.03 electron. In our tests an imbalance of under 0.2 electron followed the gradient poorly.", "Where the asymmetry is near 1, Vzz's sign and axis say little.", "The remaining notes are on the crystal's structure and ground state.", "At its size, the gap in r²SCAN+rVV10 is typically 20 to 40% too narrow, by our tests, and can be under half the real one."]}, "run_times": {"this_property": ["r²SCAN+rVV10 single point with electric field gradients (14 atoms, 144 k-points): 8 s on 16 vCPUs (AMD EPYC).", "r²SCAN+rVV10 single point (14 atoms, 144 k-points): 10 s on 16 vCPUs (AMD EPYC).", "Together these used 4.8 vCPU-minutes."]}}